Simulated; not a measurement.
{"formula": "Ca2ZnMoN4", "space_group": "Pmn2_1", "property": "Pockels effect", "method": {"name": "r²SCAN perturbation theory for χ⁽²⁾, the Raman tensors, the Born charges and the vibrations at Γ, in a clamped cell at 0 K and at low optical frequency", "program": "The DFT code, with our own scripts for combining those by Veithen, Gonze and Ghosez's formula", "known_error": "In our tests on ten bulk crystals with gaps over 1.5 eV in r²SCAN, a main entry was typically 16% from the measured one and 0.6 to 1.3 times it, but three or four times off against films of AlN and GaN, and other entries were rougher."}, "notes": ["r is in Voigt's notation, with x, y and z along a, b and c. Symmetry gives the entries that aren't listed, and all change sign in the inverted crystal.", "Each largest value is over all polarisations of the light and directions of the field. The field's sense, which isn't given, is the one that makes r positive, and its parts' signs follow that.", "A field E changes the refractive index n by −n³rE/2.", "The remaining notes are on the crystal's structure and ground state.", "The gap in r²SCAN is typically 20 to 30% too narrow, by our tests."], "caution": "The crystal's structure or ground state is in some doubt; see the notes after the results.", "structure": {"cell": {"a": 6.979, "b": 6.316, "c": 5.451}, "sites": [["Ca", "4b", 0.2477, 0.1837, 0], ["Zn", "2a", 0, 0.3357, 0.4855], ["Mo", "2a", 0, 0.661, 0.9794], ["N", "2a", 0, 0.3984, 0.1231], ["N", "2a", 0, 0.6223, 0.6465], ["N", "4b", 0.2296, 0.8106, 0.0518]], "relaxed_in": "r²SCAN", "starting_structure": "a calculated one from the Alexandria database"}, "values": {"largest_r_pm_per_V": 1.89, "largest_n3r_pm_per_V": 25.2, "largest_n3r_over_the_permittivity_along_the_field_pm_per_V": 1.95, "of_the_largest_r": {"light_polarised": "along c", "field": "along c", "electrons_part_pm_per_V": 0.91, "ions_part_pm_per_V": 0.99, "clamped_permittivity_along_the_field": 13.0, "vibrations_that_give_most": [{"frequency_cm-1": 218, "part_pm_per_V": 0.81, "kinetic_energy": "51% on Ca, 31% on Mo and 12% on N"}, {"frequency_cm-1": 265, "part_pm_per_V": 0.55, "kinetic_energy": "55% on Ca, 18% on N, 16% on Zn and 11% on Mo"}, {"frequency_cm-1": 732, "part_pm_per_V": -0.29, "kinetic_energy": "85% on N and 15% on Mo"}]}, "r_pm_per_V": {"r33": 1.89, "r23": -0.83, "r42": -0.51, "r13": -0.44, "r51": -0.38}, "electrons_parts_pm_per_V": {"r33": 0.91, "r23": -0.63, "r42": -0.57, "r13": -0.29, "r51": -0.32}, "ions_parts_pm_per_V": {"r33": 0.99, "r23": -0.19, "r42": 0.06, "r13": -0.15, "r51": -0.06}, "refractive_indices_for_light_polarised": {"along a": 2.485, "along b": 2.25, "along c": 2.371}}, "ground_state": {"method": "r²SCAN", "program": "dft", "energy_above_hull_meV_per_atom": 41, "magnetic_order": "none"}, "notes_on_the_results": {"notes": ["The electrons' response keeps r²SCAN's own gap, which is about 2.6 eV on its k-mesh, though a mesh can miss the band edges. The cell is clamped, as above its acoustic resonances, so the part that a piezoelectric strain adds is left out.", "The product n³r is largest for about the same light and field as r.", "The ratio of n³r to the clamped permittivity along the field is largest for about the same light and field as r.", "The remaining notes are on the crystal's structure and ground state.", "In a separate calculation of its elastic constants at 0 K, a strain lowered the structure's energy, so it came out mechanically unstable. These values are for it undistorted."]}, "run_times": {"this_property": ["r²SCAN DFPT Raman tensors and χ⁽²⁾ with their ground state (16 atoms, 80 k-points, further k-points of its own for the field's response): 2.2 min on 16 vCPUs (Intel Xeon).", "r²SCAN DFPT Γ-point phonons, permittivity and Born charges with their ground state (16 atoms, 72 k-points, further k-points of its own for the field's response): 73 s on 16 vCPUs (Intel Xeon).", "Together these used 55 vCPU-minutes."]}}